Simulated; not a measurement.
{"conductor": "NiAl (CsCl type)", "boundary": "Σ3 (112)[1-10] symmetric tilt boundary", "disorientation_deg": 60.0, "guest": "F as an interstitial", "series": ["The resistance that guests add to the Σ3 (112)[1-10] symmetric tilt boundary of NiAl (CsCl type)", "The resistance that F adds to conductors' grain boundaries"], "method": "Landauer transmission at zero bias between two semi-infinite perfect crystals, from plane-wave PAW DFT in our DFT code, in r²SCAN, PBEsol and LAK (the meta-GGA of Lebeda, Aschebrock and Kümmel), all on one structure. The junction's potential comes from a slab of 87 atoms, with about 15 Å or more of each crystal, k-points that span 38 Å or more, a Gaussian smearing of 0.1 eV and no search for lower electronic states. Each crystal's potential comes from a bulk run of its own. The plane waves fade out smoothly around 570 eV in r²SCAN, 510 eV in PBEsol and 570 eV in LAK. The conductance per area, G, is averaged over the electrons' energies at 300 K, with the atoms at rest, and is summed over 749 inequivalent k-points in r²SCAN, which the program refined. With G₁ and G₂ the perfect crystals' ballistic conductances, the specific resistance is 1/G − (1/G₁ + 1/G₂)/2, a formula that takes the arriving electrons' directions to be randomised. 1 fΩ m² is 10⁻¹⁵ Ω m². Those sizes and methods are of the cell with 4.98 guests per nm². The clean boundary has the same cutoffs, in its own repeat.", "structure_found_by": "The clean boundary is flat, ordered and at 0 K. 1,011 trials on interatomic potentials, ranked by the learned potential PET-MAD, proposed its forms, at the crystal's own composition. r²SCAN relaxed the best in a periodic bicrystal, whose boundaries are about 13 Å apart, and this is the lowest that ended soundly, or the simplest that ties with it. It was then set between two perfect crystals at r²SCAN's lattice, which were held at the offset of that bicrystal's grains, and r²SCAN relaxed the 20 Å between them again, in a slab with about 7 Å or more of each. At 1.24 guests per nm², a learned potential proposed the guest's sites, r²SCAN relaxed 9 of them, and the lowest sound one was taken. Each denser cell starts from that site in a smaller repeat, with no new search, so it needn't be the lowest form at its coverage, and whether it would form wasn't calculated. Every cell was relaxed as a bicrystal with guests at one of its two boundaries, whose grains could part and slide, and then between perfect crystals as the clean one was. The guests are an ordered array, and not a random one. The dilute guest had no moment over 0.1 μB, so no cell has spin.", "tests": "On 15 ordered grain boundaries in 11 conductors, 25 Å of each crystal in the slab changed the resistance by at most 0.5%. Relaxing a region about 10 Å thicker around each of those boundaries changed its resistance by at most 2%. As a second code, SIESTA with TBtrans repeated 200 of our smaller ordered boundaries in PBEsol, on the same structures and by the same formula. Of those, 95 had a guest, and 183 were drawn at random. It gave no result on 2 more. Our DFT code's whole resistance differed from SIESTA's by a median 1.3%, and by at most 20%. In seven null tests, in which the guest was the host's own atom in a shaken supercell, the resistance came within 1.5% of the clean boundary's, and our margin for a real change is twice that. Without the refined run, what the guests add in the main method moved by a median 0.2% of the clean boundary's resistance, and by at most 3%, in 51 cells of 19 cases. A null test at copper's coherent twin was then 3.6% off, so without that run the margin is 7% at a boundary that reflects under a tenth.", "lab_check": "We found no usable measurement of what a known amount of an impurity adds to a boundary's resistance. On elemental metals' clean boundaries this method missed its lab check, as in earlier studies, since real polycrystals resisted up to several times as much.", "the_dilute_site": {"about": "In r²SCAN, PBEsol and RPBE, on r²SCAN's structures, scaled to each method's lattice, at a fixed length and at 0 K. A negative energy favours the boundary over the guest's lowest such site in the bulk. In 20 tests, twice the area moved such an energy by about 0.04 eV on average (3 to 6% of the mean size), and by 0.2 eV at most. The lab check above isn't of these energies.", "sort": "an added atom", "distance_from_the_boundary's_plane_A": 0.0, "segregation_energy_eV": {"r²SCAN": -0.85, "PBEsol": -0.8, "RPBE": -0.81}}, "by_coverage": [{"guests_per_nm2": 1.24, "guests'_spacing_along_their_rows_and_between_those_A": [9.5, 8.5], "doubts": ["Some of these results are doubtful; see the notes after them."], "results": {"r²SCAN": {"specific_resistance_fOhm_m2": 0.427, "conductance_per_fOhm_m2": 0.7237, "perfect_crystal's_ballistic_conductance_per_fOhm_m2": 1.05, "percent_of_channels_reflected": 30.9, "program's_estimate_of_the_k_sum's_error_in_the_conductance_percent": 0.7}, "PBEsol": {"specific_resistance_fOhm_m2": 0.408, "conductance_per_fOhm_m2": 0.7353, "perfect_crystal's_ballistic_conductance_per_fOhm_m2": 1.05, "percent_of_channels_reflected": 30.0, "program's_estimate_of_the_k_sum's_error_in_the_conductance_percent": 0.7}, "LAK": {"specific_resistance_fOhm_m2": 0.455, "conductance_per_fOhm_m2": 0.7087, "perfect_crystal's_ballistic_conductance_per_fOhm_m2": 1.05, "percent_of_channels_reflected": 32.3, "program's_estimate_of_the_k_sum's_error_in_the_conductance_percent": 0.7}}, "clean_boundary's_specific_resistance_fOhm_m2": {"r²SCAN": 0.291, "PBEsol": 0.281, "LAK": 0.306}, "added_resistance_fOhm_m2": {"r²SCAN": 0.136, "PBEsol": 0.128, "LAK": 0.149}, "added_as_percent_of_the_clean": {"r²SCAN": 47, "PBEsol": 46, "LAK": 49}, "agreement": "All 3 methods with a value have it raise the resistance, by 46% to 49%.", "in_r²SCAN": {"guest's_neighbours_within_1.25_times_its_shortest_bonds_A": {"Al": [1.75, 1.75]}, "widening_over_the_clean_boundary_A": 0.09, "grains'_slide_from_the_start_A": 0.0, "largest_change_in_a_distance_under_3.5_A_from_the_start_A": 0.03, "guest's_Bader_charge_e": -1.04}, "notes_on_the_results": {"doubts": ["In r²SCAN and PBEsol and LAK this cell or the clean one lacks the second, refined self-consistent run, so their difference is less sure."]}}, {"guests_per_nm2": 2.49, "guests'_spacing_along_their_rows_and_between_those_A": [6.4, 6.3], "doubts": ["Some of these results are doubtful; see the notes after them."], "results": {"r²SCAN": {"specific_resistance_fOhm_m2": 0.44, "conductance_per_fOhm_m2": 0.7168, "perfect_crystal's_ballistic_conductance_per_fOhm_m2": 1.05, "percent_of_channels_reflected": 31.5, "program's_estimate_of_the_k_sum's_error_in_the_conductance_percent": 0.7}, "PBEsol": {"specific_resistance_fOhm_m2": 0.419, "conductance_per_fOhm_m2": 0.7292, "perfect_crystal's_ballistic_conductance_per_fOhm_m2": 1.05, "percent_of_channels_reflected": 30.5, "program's_estimate_of_the_k_sum's_error_in_the_conductance_percent": 0.7}, "LAK": {"specific_resistance_fOhm_m2": 0.464, "conductance_per_fOhm_m2": 0.7037, "perfect_crystal's_ballistic_conductance_per_fOhm_m2": 1.04, "percent_of_channels_reflected": 32.7, "program's_estimate_of_the_k_sum's_error_in_the_conductance_percent": 0.7}}, "clean_boundary's_specific_resistance_fOhm_m2": {"r²SCAN": 0.291, "PBEsol": 0.281, "LAK": 0.306}, "added_resistance_fOhm_m2": {"r²SCAN": 0.149, "PBEsol": 0.138, "LAK": 0.158}, "added_as_percent_of_the_clean": {"r²SCAN": 51, "PBEsol": 49, "LAK": 52}, "agreement": "All 3 methods with a value have it raise the resistance, by 49% to 52%.", "in_r²SCAN": {"guest's_neighbours_within_1.25_times_its_shortest_bonds_A": {"Al": [1.83, 1.83, 2.0], "Ni": [2.04]}, "widening_over_the_clean_boundary_A": 0.2, "grains'_slide_from_the_start_A": 0.0, "largest_change_in_a_distance_under_3.5_A_from_the_start_A": 1.07, "guest's_Bader_charge_e": -1.07}, "notes_on_the_results": {"doubts": ["From its start at the searched site the grains slid by 0.0 Å, and neighbours' distances changed by up to 1.1 Å. So the boundary has changed its form, and the added resistance includes that.", "In r²SCAN and PBEsol and LAK this cell or the clean one lacks the second, refined self-consistent run, so their difference is less sure."]}}, {"guests_per_nm2": 4.98, "guests'_spacing_along_their_rows_and_between_those_A": [4.0, 5.0], "doubts": ["Some of these results are doubtful; see the notes after them."], "results": {"r²SCAN": {"specific_resistance_fOhm_m2": 1.05, "conductance_per_fOhm_m2": 0.4987, "perfect_crystal's_ballistic_conductance_per_fOhm_m2": 1.05, "percent_of_channels_reflected": 52.4, "program's_estimate_of_the_k_sum's_error_in_the_conductance_percent": 0.6}, "PBEsol": {"specific_resistance_fOhm_m2": 0.996, "conductance_per_fOhm_m2": 0.513, "perfect_crystal's_ballistic_conductance_per_fOhm_m2": 1.05, "percent_of_channels_reflected": 51.1, "program's_estimate_of_the_k_sum's_error_in_the_conductance_percent": 0.6}, "LAK": {"specific_resistance_fOhm_m2": 1.11, "conductance_per_fOhm_m2": 0.4834, "perfect_crystal's_ballistic_conductance_per_fOhm_m2": 1.05, "percent_of_channels_reflected": 53.7, "program's_estimate_of_the_k_sum's_error_in_the_conductance_percent": 0.6}}, "clean_boundary's_specific_resistance_fOhm_m2": {"r²SCAN": 0.291, "PBEsol": 0.281, "LAK": 0.306}, "added_resistance_fOhm_m2": {"r²SCAN": 0.76, "PBEsol": 0.716, "LAK": 0.806}, "added_as_percent_of_the_clean": {"r²SCAN": 261, "PBEsol": 255, "LAK": 263}, "agreement": "All 3 methods with a value have it raise the resistance, by 255% to 263%.", "in_r²SCAN": {"guest's_neighbours_within_1.25_times_its_shortest_bonds_A": {"Al": [1.91, 1.92, 2.03], "Ni": [2.16]}, "widening_over_the_clean_boundary_A": 0.65, "grains'_slide_from_the_start_A": 0.61, "largest_change_in_a_distance_under_3.5_A_from_the_start_A": 1.29, "guest's_Bader_charge_e": -1.05}, "notes_on_the_results": {"doubts": ["From its start at the searched site the grains slid by 0.6 Å, and neighbours' distances changed by up to 1.3 Å. So the boundary has changed its form, and the added resistance includes that.", "In r²SCAN and PBEsol and LAK this cell or the clean one lacks the second, refined self-consistent run, so their difference is less sure."]}}], "the_boundary": {"about": "In r²SCAN, for the clean boundary in the periodic bicrystal. A bond joins unlike atoms within 3.1 Å. An atom is disturbed if its neighbours lie, as a root mean square, over a tenth of the shortest bond from their places in either grain.", "lattice_constants_A": [2.864, 2.864, 2.864], "energy_J_m2": 0.427, "excess_volume_A3_per_A2": 0.12, "repeat's_area_A2": 20.1, "the_boundary's_plane_is": "a mirror", "disturbed_atoms_per_nm2": 29.9, "net_bonds_missing_per_nm2": 10.0, "shortest_distances_A": {"bicrystal": {"Al–Al": 2.61, "Al–Ni": 2.43, "Ni–Ni": 2.52}, "bulk": {"Al–Al": 2.86, "Al–Ni": 2.48, "Ni–Ni": 2.86}}}, "structure_at_4.98_guests_per_nm2": {"guest's_place_among_the_atoms_between_counted_from_0": 18, "repeat_in_the_plane_A": [[4.05, 0.0, 0.0], [0.0, 4.9602, 0.0]], "lower_crystal": {"fills_the_heights_below_A": 2.991, "vectors_A": [[4.05, 0.0, 0.0], [0.0, 4.9602, 0.0], [-2.025, 1.6534, 1.1691]], "atoms_A": [["Ni", 3.071, -0.017, 4.745], ["Al", 3.071, 0.81, 7.083]]}, "atoms_between_A": [["Al", 1.046, 0.81, 3.578], ["Ni", 1.046, 3.288, 3.576], ["Al", 3.072, 2.467, 4.749], ["Ni", 3.071, 4.947, 4.738], ["Al", 1.048, 4.115, 5.915], ["Ni", 1.048, 1.641, 5.914], ["Al", 3.074, 0.801, 7.077], ["Ni", 3.075, 3.279, 7.099], ["Ni", 1.052, 4.936, 8.249], ["Al", 1.049, 2.469, 8.269], ["Ni", 3.074, 1.629, 9.392], ["Al", 3.076, 4.112, 9.432], ["Al", 1.06, 0.805, 10.566], ["Ni", 1.063, 3.304, 10.695], ["Ni", 3.064, -0.002, 11.713], ["Al", 3.082, 2.425, 11.732], ["Ni", 0.853, 1.42, 12.874], ["Al", 1.05, 4.099, 13.031], ["F", 2.354, 2.802, 13.586], ["Al", 3.73, 2.488, 14.869], ["Ni", 3.832, 0.037, 14.875], ["Al", 1.707, 0.844, 15.968], ["Ni", 1.646, 3.37, 16.143], ["Ni", 3.684, 1.708, 17.148], ["Al", 3.676, 4.197, 17.187], ["Ni", 1.649, 0.046, 18.376], ["Al", 1.659, 2.513, 18.371], ["Ni", 3.687, 3.342, 19.523], ["Al", 3.68, 0.868, 19.523], ["Al", 1.659, 4.17, 20.702], ["Ni", 1.659, 1.686, 20.694], ["Al", 3.684, 2.526, 21.865], ["Ni", 3.682, 0.049, 21.876], ["Al", 1.659, 0.87, 23.039], ["Ni", 1.659, 3.348, 23.036]], "upper_crystal": {"fills_the_heights_above_A": 23.625, "vectors_A": [[-4.05, 0.0, 0.0], [0.0, -4.9602, 0.0], [2.025, -1.6534, 1.1691]], "atoms_A": [["Ni", 1.66, 5.007, 18.364], ["Al", 1.66, 4.18, 20.702]]}}, "run_times": ["r²SCAN relaxation between two leads, in our DFT code (58 atoms): 12 s on one H200.", "r²SCAN relaxation of a bicrystal and its third vector, in our DFT code, 4 runs (88 to 177 atoms): 40 to 203 s each on 32 vCPUs (AMD EPYC, Intel Xeon).", "r²SCAN relaxation between two leads, in our DFT code, 3 runs (59 to 233 atoms): 57 to 653 s each on 32 vCPUs (AMD EPYC).", "r²SCAN transmission in our DFT code (345 atoms): 311 s on one H100.", "PBEsol transmission in our DFT code (345 atoms): 265 s on one H100.", "LAK transmission in our DFT code (345 atoms): 309 s on one H100.", "r²SCAN transmission in our DFT code, 3 runs (86 to 173 atoms): 279 to 2,721 s each on 32 vCPUs (AMD EPYC, Intel Xeon).", "PBEsol transmission in our DFT code, 3 runs (86 to 173 atoms): 636 to 1,471 s each on 32 vCPUs (AMD EPYC, Intel Xeon).", "LAK transmission in our DFT code, 3 runs (86 to 173 atoms): 248 to 2,831 s each on 32 vCPUs (AMD EPYC, Intel Xeon).", "r²SCAN relaxation of a bicrystal and its third vector, in our DFT code, 2 runs (44 to 45 atoms): 23 to 142 s each on 16 vCPUs (AMD EPYC)."]}